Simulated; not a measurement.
{"formula": "BaSr3In2", "space_group": "Pmc2_1", "property": "electric field gradients and quadrupole couplings", "method": {"name": "r²SCAN", "program": "dft", "known_error": "These runs use the DFT code's usual PAW data, as the ground state did."}, "notes": ["The gradients are for atoms at rest. Vzz is the tensor's principal value of largest size. A coupling is the size of eQVzz/h, for the isotope's tabulated quadrupole moment Q (Stone, IAEA, INDC(NDS)-0833, 2021). A site's number counts its element's sites in the structure's order.", "Spin–orbit coupling is left out, which can move the gradients at and beside In. In our tests it moved some heavy elements' by next to nothing, and Bi's in Bi₂Se₃ by over half.", "The gradients are those of the magnetic state, whose order, uneven filling of the orbitals or slight distortion can give a site a gradient or an asymmetry that the structure's symmetry forbids. Where it makes a site's atoms differ, the largest is given. An NQR line leaves out the hyperfine field of that order, which would split it."], "caution": "Some of these results are doubtful; see the notes after them.", "structure": {"cell": {"a": 5.705, "b": 10.61, "c": 8.147}, "sites": [["Ba", "2a", 0, 0.0629, 0], ["Sr", "2a", 0, 0.3222, 0.368], ["Sr", "2b", 0.5, 0.1828, 0.6868], ["Sr", "2b", 0.5, 0.4387, 0.053], ["In", "2a", 0, 0.3648, 0.7827], ["In", "2b", 0.5, 0.1431, 0.2683]], "relaxed_in": "r²SCAN", "starting_structure": "a calculated one from the Alexandria database"}, "values": {"sites": {"Ba": {"Vzz_1e21_V_per_m2": 6.0, "asymmetry": 0.47, "isotope": "137Ba", "quadrupole_coupling_size_MHz": 34.2, "highest_NQR_line_MHz": 17.7}, "Sr1": {"Vzz_1e21_V_per_m2": 3.68, "asymmetry": 0.23, "isotope": "87Sr", "quadrupole_coupling_size_MHz": 27.2, "highest_NQR_line_MHz": 4.51}, "Sr2": {"Vzz_1e21_V_per_m2": 2.96, "asymmetry": 0.63, "isotope": "87Sr", "quadrupole_coupling_size_MHz": 21.8, "highest_NQR_line_MHz": 3.52}, "Sr3": {"Vzz_1e21_V_per_m2": 1.47, "asymmetry": 0.12, "isotope": "87Sr", "quadrupole_coupling_size_MHz": 10.9, "highest_NQR_line_MHz": 1.81}, "In1": {"Vzz_1e21_V_per_m2": 15.1, "asymmetry": 0.42, "Vzz_axis": "at 90° to its shortest bond (to Sr)", "isotope": "115In", "quadrupole_coupling_size_MHz": 281, "highest_NQR_line_MHz": 46.2}, "In2": {"Vzz_1e21_V_per_m2": 11.9, "asymmetry": 0.43, "Vzz_axis": "along c (towards a neighbouring Sr)", "isotope": "115In", "quadrupole_coupling_size_MHz": 223, "highest_NQR_line_MHz": 36.5}}}, "ground_state": {"method": "r²SCAN", "program": "dft", "energy_above_hull_meV_per_atom": 10, "magnetic_order": "antiferromagnetic"}, "notes_on_the_results": {"notes": ["By Löwdin's projections in the DFT code, In1's p orbital along the axis of Vzz holds 0.69 electrons, and the two across it 0.93 each on average; In2's p orbital along the axis of Vzz holds 0.73 electrons, and the two across it 0.91 each on average. These counts move charge from anions to cations, so they compare only between sites with like neighbours, and to about 0.03 electron. In our tests such counts followed large changes of a gradient, but not always those of about 10%.", "At Ba, Sr1, Sr2 and Sr3, a coarser mesh of k-points may change the gradient by up to a quarter, or by 0.04 × 10²¹ V/m² where it is small.", "The remaining notes are on the crystal's structure and ground state.", "Only some starts reach its moments, and DFT often gives such a metal moments that the real one lacks, so this one's may not be real."]}, "run_times": {"this_property": ["r²SCAN single point with electric field gradients (24 atoms, 192 k-points, spin-polarised): 6.9 min on 16 vCPUs (Intel Xeon).", "r²SCAN single point with electric field gradients on a coarser k-mesh as a check (24 atoms, 100 k-points, spin-polarised): 2.5 min on 16 vCPUs (Intel Xeon).", "r²SCAN single point, 2 runs (24 atoms, 100 k-points, spin-polarised): 3.7 to 5.3 min each on 16 vCPUs (AMD EPYC).", "Together these used 4.9 vCPU-hours."]}}